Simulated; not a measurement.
{"formula": "Y2Te5O13", "space_group": "P-1", "property": "band gap", "method": {"name": "HSE06, without phonons or spin–orbit coupling, but for the values that name the coupling", "program": "dft"}, "notes": ["HSE06's band edges were sought on its k-mesh, at points where the ground state's bands lie at or near their edges, and where its own levels pointed to a narrower gap. So a place that symmetry doesn't fix is usually taken from those bands, and is only rough.", "The change that spin–orbit coupling makes to the gap is from HSE06 made self-consistent with it.", "Coordinates of k are in the reciprocal axes of the conventional cell."], "values": {"band_gap_eV": 4.21, "gap_type": "indirect", "valence_top_at": "zone-boundary point k = (0.5, 0, 0)", "conduction_bottom_at": "zone-boundary point k = (0, 0.5, 0.5)", "least_direct_gap_eV": 4.28, "least_direct_gap_at": "near k = (0.48, 0.08, −0.05)", "band_gap_with_spin_orbit_eV": 4.16, "least_direct_gap_with_spin_orbit_eV": 4.23}, "structure": {"cell": {"a": 6.939, "b": 8.597, "c": 10.488, "alpha": 88.82, "beta": 86.72, "gamma": 74.97}, "sites": [["Y", "2i", 0.0028, 0.2632, 0.2627], ["Y", "2i", 0.4474, 0.4724, 0.3206], ["Te", "2i", 0.1233, 0.3472, 0.6072], ["Te", "2i", 0.1555, 0.8047, 0.1353], ["Te", "2i", 0.2743, 0.3941, 0.9818], ["Te", "2i", 0.2915, 0.8812, 0.4712], ["Te", "2i", 0.4333, 0.9041, 0.8035], ["O", "2i", 0.0464, 0.3495, 0.0628], ["O", "2i", 0.059, 0.0164, 0.1902], ["O", "2i", 0.0622, 0.2691, 0.7804], ["O", "2i", 0.0609, 0.8202, 0.5325], ["O", "2i", 0.1226, 0.4908, 0.3942], ["O", "2i", 0.2351, 0.4953, 0.6843], ["O", "2i", 0.3124, 0.7345, 0.7909], ["O", "2i", 0.3298, 0.7427, 0.2686], ["O", "2i", 0.3327, 0.222, 0.2778], ["O", "2i", 0.3351, 0.5136, 0.1148], ["O", "2i", 0.3417, 0.9836, 0.6249], ["O", "2i", 0.46, 0.1928, 0.0179], ["O", "2i", 0.4651, 0.674, 0.4966]], "relaxed_in": "r²SCAN+rVV10", "starting_structure": "a calculated one from the Materials Project"}, "ground_state": {"method": "r²SCAN+rVV10", "program": "dft", "energy_above_hull_meV_per_atom": 5, "band_gap_eV": 3.39, "band_gap_with_spin_orbit_eV": 3.35, "magnetic_order": "none"}, "notes_on_the_results": {"on_the_method": {"known_error": "In our tests on crystals other than halides to which it gave 4 to 6 eV, HSE06 missed 14 measured band gaps by 0.4 eV on average, nearly always too narrow, and 28 edges of absorption by as much, either way."}}, "run_times": {"this_property": ["HSE06 single point with band energies (40 atoms, 12 k-points, bands at 9 k-points): 64 s on 32 vCPUs (AMD EPYC).", "HSE06 single point with band energies (40 atoms, 8 k-points, bands at 3 k-points): 60 s on 16 vCPUs (AMD EPYC).", "HSE06+SOC single point with band energies (40 atoms, 8 k-points, bands at 3 k-points): 14 min on 8 vCPUs (AMD EPYC).", "Together these used 2.7 vCPU-hours."]}}